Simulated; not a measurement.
{"formula": "Sr2InSn5", "space_group": "Immm", "property": "Bader charges", "method": {"name": "r²SCAN, with Bader's analysis of the density", "program": "our DFT code", "known_error": "In our tests on over 100 crystals, our DFT code's and VASP's mean charges of an element differed by 0.01 e in the median, and by about 0.3 e at most, in perchlorates, where our DFT code's match a calculation with all the electrons."}, "notes": ["A Bader charge is not an oxidation state: in a salt it's usually smaller, and in an alloy it also counts how the atoms share the space.", "Our own script averages the atoms' charges, and gives any maximum of the density on a bond between two like atoms of a non-metal or metalloid to those atoms.", "Electrons between the atoms, as in an electride, count as an atom's unless the density has a maximum there.", "The values leave out spin–orbit coupling.", "The remaining notes are on the crystal's structure and ground state.", "r²SCAN puts grey tin, the reference for Sn, about 0.1 eV per atom too far below white tin, the metal (against the real difference in Mehl et al., arXiv:2010.07168). So a metal's formation energy can be about 0.1 eV too high for each Sn atom, as our fit to measured intermetallics also finds, with a wide scatter. That changes its energy above the hull only where elemental Sn is a competing phase."], "values": {"mean_charges_e": {"Sr": 1.27, "In": -0.19, "Sn": -0.47}, "mean_basin_volumes_Å3": {"Sr": 19.8, "In": 28.5, "Sn": 32.1}}, "structure": {"cell": {"a": 6.322, "b": 6.71, "c": 10.772}, "sites": [["Sr", "4g", 0, 0.2517, 0], ["In", "2b", 0, 0.5, 0.5], ["Sn", "2c", 0.5, 0.5, 0], ["Sn", "8m", 0.2504, 0, 0.2482]], "relaxed_in": "r²SCAN", "starting_structure": "a calculated one from the Alexandria database"}, "ground_state": {"method": "r²SCAN", "program": "our DFT code", "energy_above_hull_meV_per_atom": 123, "magnetic_order": "none"}, "run_times": {"this_property": ["Our DFT code, r²SCAN single point with Bader charges (8 atoms, 432 k-points): 27 s on 4 vCPUs (AMD EPYC)."]}}